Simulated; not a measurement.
{"formula": "Rb2CuCl5", "space_group": "I4mm", "property": "electric field gradients and quadrupole couplings", "method": {"name": "r²SCAN+rVV10", "program": "dft", "known_error": "In our tests on 74 crystals, 83 quadrupole couplings of various elements lay typically 10% from the measured ones, and within 25% four times in five, though small ones can be far off."}, "notes": ["The gradients are for atoms at rest. Vzz is the tensor's principal value of largest size. A coupling is the size of eQVzz/h, for the isotope's tabulated quadrupole moment Q (Stone, IAEA, INDC(NDS)-0833, 2021). A site's number counts its element's sites in the structure's order."], "caution": "The crystal's structure or ground state is in some doubt; see the notes after the results.", "values": {"sites": {"Rb": {"Vzz_1e21_V_per_m2": 2.82, "asymmetry": 0.12, "isotope": "87Rb", "quadrupole_coupling_size_MHz": 9.09, "highest_NQR_line_MHz": 4.55}, "Cu": {"Vzz_1e21_V_per_m2": -16.8, "asymmetry": 0.0, "Vzz_axis": "along c", "isotope": "63Cu", "quadrupole_coupling_size_MHz": 89.2, "highest_NQR_line_MHz": 44.6}, "Cl1": {"Vzz_1e21_V_per_m2": 6.35, "asymmetry": 0.0, "isotope": "35Cl", "quadrupole_coupling_size_MHz": 12.5, "highest_NQR_line_MHz": 6.27}, "Cl2": {"Vzz_1e21_V_per_m2": 22.6, "asymmetry": 0.17, "isotope": "35Cl", "quadrupole_coupling_size_MHz": 44.6, "highest_NQR_line_MHz": 22.4}}}, "structure": {"cell": {"a": 6.986, "c": 9.195}, "sites": [["Rb", "4b", 0, 0.5, 0], ["Cu", "2a", 0, 0, 0.2236], ["Cl", "2a", 0, 0, 0.9499], ["Cl", "8c", 0.2226, 0.2226, 0.2537]], "relaxed_in": "r²SCAN+rVV10", "starting_structure": "a calculated one from the Alexandria database"}, "ground_state": {"method": "r²SCAN+rVV10", "program": "dft", "energy_above_hull_meV_per_atom": 33, "magnetic_order": "none"}, "notes_on_the_results": {"notes": ["By Löwdin's projections, Cu's d orbitals hold 9.38 electrons, and dxy + dx²−y² − (dxz + dyz)/2 − dz² is −0.52, with z along the axis of Vzz. These counts move charge from anions to cations, so they compare only between sites with like neighbours, and to about 0.03 electron. A positive imbalance makes Vzz more positive, but uneven p orbitals, which aren't counted, often outweigh it.", "The remaining notes are on the crystal's structure and ground state.", "In r²SCAN+rVV10, a gap as narrow as this crystal's is often half the real one, or less."]}, "run_times": {"this_property": ["r²SCAN+rVV10 single point with electric field gradients (8 atoms, 192 k-points): 35 s on 4 vCPUs (Intel Xeon).", "r²SCAN+rVV10 single point (8 atoms, 192 k-points): 31 s on 4 vCPUs (Intel Xeon).", "Together these used 4.4 vCPU-minutes."]}}